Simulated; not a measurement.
{"formula": "Ti2VNi", "space_group": "P4/mmm", "property": "plasma frequency and Fermi velocity", "method": {"name": "r²SCAN", "program": "The DFT code and BoltzTraP2 26.3.1", "known_error": "In our tests on 28 metals, its plasma frequencies missed the measured ones by 13% in the median and were mostly too high, most of all in the magnets Fe and FeSn, at 1.7 and 2.6 times the measured."}, "notes": ["BoltzTraP2 interpolated the bands from 1056 irreducible k-points. The sums over the Fermi surface are at 300 K, without spin–orbit coupling. The plasma frequency is Drude's, unscreened. All electrons are taken to have one mean free path λ, which isn't calculated. Correlations that make electrons heavier are left out.", "These are the figures of the magnetic order that is given, and can change much with that order.", "The remaining notes are on the crystal's structure and ground state.", "A non-collinear magnetic order, of which none was calculated, may be lower.", "r²SCAN can give a metal moments that are too large, or that the real one lacks, and can choose the wrong order."], "values": {"plasma_frequency_eV": 2.84, "rms_fermi_velocity_1e5_m_per_s": 2.26, "resistivity_times_mean_free_path_1e-16_ohm_m2": 16.1, "lowest_plasma_frequency_eV": 2.63, "highest_plasma_frequency_eV": 2.95, "resistivity_times_mean_free_path_along_best_axis_1e-16_ohm_m2": 14.8, "resistivity_times_mean_free_path_along_worst_axis_1e-16_ohm_m2": 19.5}, "structure": {"cell": {"a": 3.058, "c": 6.151}, "sites": [["Ti", "2g", 0, 0, 0.2599], ["V", "1c", 0.5, 0.5, 0], ["Ni", "1d", 0.5, 0.5, 0.5]], "relaxed_in": "r²SCAN", "starting_structure": "a calculated one from the Alexandria database"}, "ground_state": {"method": "r²SCAN", "program": "dft", "energy_above_hull_meV_per_atom": 13, "magnetic_order": "antiferromagnetic"}, "notes_on_the_results": {"notes": ["The plasma frequency is 2.95 eV in the ab plane and 2.63 along c, with a root mean square of 2.84. On their own k-mesh, these sums have 0.87 states per eV and atom at the Fermi level.", "The resistivity times λ is 14.8 × 10⁻¹⁶ Ω m² in the ab plane and 19.5 along c, with a harmonic mean of 16.1."]}, "run_times": {"this_property": ["r²SCAN single point with band energies, 8 runs (8 atoms, 768 k-points, spin-polarised): from 16 s (bands at 75 k-points) to 23 s (bands at 320 k-points) on 16 vCPUs (AMD EPYC), summing to 2.5 min.", "BoltzTraP2, band interpolation and Boltzmann transport, 4 runs (8 atoms, 16 bands): from 6 s (75 irreducible k-points) to 13 s (1,056 irreducible k-points) on 4 vCPUs (Intel Xeon), summing to 32 s.", "Together these used 42 vCPU-minutes."]}}